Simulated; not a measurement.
{"series": "Ions by the loss of Br from SiFBrX2, in the gas", "what_changes": "the ligand X", "about": "These values are gathered from the members' own records, and the series may have further members that aren't given here. A pair of members is compared in the methods that have both. The methods disagree on it if two put it in opposite orders, each by more than any stated margin, and it's otherwise too close to tell if one is within that margin. Signs are counted likewise. A percentage is null where the mean size is within the margin. Agreement between methods doesn't show that they're right.", "quantities": [{"quantity": "the threshold at 0 K of dissociative attachment, with the electron on what is lost, in eV", "methods_and_checks": ["A threshold is the least energy that an electron has to bring for the parts at rest, with no barrier or resonance calculated, and a negative one means that the step gives out energy. Single points in PySCF, in a triple-zeta basis with diffuse functions (quadruple zeta for CCSD(T)), on ωB97X-D3(BJ) structures, with a shared spin–orbit shift and, unless the value is vertical, zero-point energy. A member may never have been made. Each ion has the lowest form that any start reached. Other isomers weren't searched for, and may lie lower. Thresholds of attachment aren't checked against measurements."], "members": [{"member": "e⁻ + SiH2FBr → SiH2F + Br⁻ (X = H)", "ωB97M-V": 0.89, "PBE0-D3(BJ)": 0.8, "r²SCAN-D4": 0.74, "B2GP-PLYP-D3(BJ)": 0.84, "CCSD(T)": 0.85}, {"member": "e⁻ + SiFCl2Br → SiFCl2 + Br⁻ (X = Cl)", "ωB97M-V": 0.8, "PBE0-D3(BJ)": 0.69, "r²SCAN-D4": 0.62, "B2GP-PLYP-D3(BJ)": 0.75, "CCSD(T)": 0.78}, {"member": "e⁻ + SiFBrI2 → SiFI2 + Br⁻ (X = I)", "ωB97M-V": 0.55, "PBE0-D3(BJ)": 0.46, "r²SCAN-D4": 0.38, "B2GP-PLYP-D3(BJ)": 0.51, "CCSD(T)": 0.52}], "agreement": {"margin": 0.05, "all methods": {"on_each_member's_sign": {"agree": 3, "disagree": 0}, "on_each_pair's_order": {"agree": 3, "disagree": 0}}, "PBE0-D3(BJ) against ωB97M-V": {"on_each_member's_sign": {"agree": 3, "disagree": 0}, "on_each_pair's_order": {"agree": 3, "disagree": 0}, "mean_difference": -0.0967, "mean_absolute_difference_as_percent_of_the_mean_size": 12.9, "mean_absolute_difference_in_changes_between_members_as_percent_of_their_mean_size": 5.9}, "r²SCAN-D4 against ωB97M-V": {"on_each_member's_sign": {"agree": 3, "disagree": 0}, "on_each_pair's_order": {"agree": 3, "disagree": 0}, "mean_difference": -0.167, "mean_absolute_difference_as_percent_of_the_mean_size": 22.3, "mean_absolute_difference_in_changes_between_members_as_percent_of_their_mean_size": 8.8}, "B2GP-PLYP-D3(BJ) against ωB97M-V": {"on_each_member's_sign": {"agree": 3, "disagree": 0}, "on_each_pair's_order": {"agree": 3, "disagree": 0}, "mean_difference": -0.0467, "mean_absolute_difference_as_percent_of_the_mean_size": 6.3, "mean_absolute_difference_in_changes_between_members_as_percent_of_their_mean_size": 2.9}, "CCSD(T) against ωB97M-V": {"on_each_member's_sign": {"agree": 3, "disagree": 0}, "on_each_pair's_order": {"agree": 3, "disagree": 0}, "mean_difference": -0.03, "mean_absolute_difference_as_percent_of_the_mean_size": 4.0, "mean_absolute_difference_in_changes_between_members_as_percent_of_their_mean_size": 5.9}}}, {"quantity": "the threshold at 0 K of dissociative ionisation, in eV", "methods_and_checks": ["A threshold is the least energy that an electron has to bring for the parts at rest, with no barrier or resonance calculated, and a negative one means that the step gives out energy. Single points in PySCF, in a triple-zeta basis with diffuse functions (quadruple zeta for CCSD(T)), on ωB97X-D3(BJ) structures, with a shared spin–orbit shift and, unless the value is vertical, zero-point energy. A member may never have been made. Each ion has the lowest form that any start reached. Other isomers weren't searched for, and may lie lower. The check that follows covers only the members that are marked as within it. On 16 measured thresholds of dissociative ionisation (of halomethanes, three hydrides and three carbonyls), ωB97M-V is off by a mean of 0.25 eV (2.1%), which passes the limit of 3% that was set beforehand, as do its trends."], "members": [{"member": "e⁻ + SiH2FBr → SiH2F⁺ + Br + 2 e⁻ (X = H)", "ωB97M-V": 12.07, "PBE0-D3(BJ)": 12.26, "r²SCAN-D4": 12.33, "B2GP-PLYP-D3(BJ)": 12.1, "CCSD(T)": 12.16}, {"member": "e⁻ + SiFCl2Br → SiFCl2⁺ + Br + 2 e⁻ (X = Cl)", "ωB97M-V": 12.08, "PBE0-D3(BJ)": 12.21, "r²SCAN-D4": 12.23, "B2GP-PLYP-D3(BJ)": 12.11, "CCSD(T)": 12.16}, {"member": "e⁻ + SiFBrI2 → SiFI2⁺ + Br + 2 e⁻ (X = I)", "ωB97M-V": 11.3, "PBE0-D3(BJ)": 11.37, "r²SCAN-D4": 11.37, "B2GP-PLYP-D3(BJ)": 11.25, "CCSD(T)": 11.29}], "agreement": {"margin": 0.05, "all methods": {"on_each_member's_sign": {"agree": 3, "disagree": 0}, "on_each_pair's_order": {"agree": 2, "disagree": 0, "too_close_to_tell": 1}}, "PBE0-D3(BJ) against ωB97M-V": {"on_each_member's_sign": {"agree": 3, "disagree": 0}, "on_each_pair's_order": {"agree": 2, "disagree": 0, "too_close_to_tell": 1}, "mean_difference": 0.13, "mean_absolute_difference_as_percent_of_the_mean_size": 1.1, "mean_absolute_difference_in_changes_between_members_as_percent_of_their_mean_size": 15.4}, "r²SCAN-D4 against ωB97M-V": {"on_each_member's_sign": {"agree": 3, "disagree": 0}, "on_each_pair's_order": {"agree": 2, "disagree": 0, "too_close_to_tell": 1}, "mean_difference": 0.16, "mean_absolute_difference_as_percent_of_the_mean_size": 1.4, "mean_absolute_difference_in_changes_between_members_as_percent_of_their_mean_size": 24.4}, "B2GP-PLYP-D3(BJ) against ωB97M-V": {"on_each_member's_sign": {"agree": 3, "disagree": 0}, "on_each_pair's_order": {"agree": 2, "disagree": 0, "too_close_to_tell": 1}, "mean_difference": 0.00333, "mean_absolute_difference_as_percent_of_the_mean_size": 0.3, "mean_absolute_difference_in_changes_between_members_as_percent_of_their_mean_size": 10.3}, "CCSD(T) against ωB97M-V": {"on_each_member's_sign": {"agree": 3, "disagree": 0}, "on_each_pair's_order": {"agree": 2, "disagree": 0, "too_close_to_tell": 1}, "mean_difference": 0.0533, "mean_absolute_difference_as_percent_of_the_mean_size": 0.5, "mean_absolute_difference_in_changes_between_members_as_percent_of_their_mean_size": 12.8}}}, {"quantity": "the threshold at 0 K of dissociative attachment, with the electron on what remains, in eV", "methods_and_checks": ["A threshold is the least energy that an electron has to bring for the parts at rest, with no barrier or resonance calculated, and a negative one means that the step gives out energy. Single points in PySCF, in a triple-zeta basis with diffuse functions (quadruple zeta for CCSD(T)), on ωB97X-D3(BJ) structures, with a shared spin–orbit shift and, unless the value is vertical, zero-point energy. A member may never have been made. Each ion has the lowest form that any start reached. Other isomers weren't searched for, and may lie lower. Thresholds of attachment aren't checked against measurements."], "members": [{"member": "e⁻ + SiH2FBr → SiH2F⁻ + Br (X = H)", "ωB97M-V": 2.57, "PBE0-D3(BJ)": 2.68, "r²SCAN-D4": 2.76, "B2GP-PLYP-D3(BJ)": 2.74, "CCSD(T)": 2.66}, {"member": "e⁻ + SiFCl2Br → SiFCl2⁻ + Br (X = Cl)", "ωB97M-V": 1.11, "PBE0-D3(BJ)": 1.28, "r²SCAN-D4": 1.38, "B2GP-PLYP-D3(BJ)": 1.26, "CCSD(T)": 1.24}, {"member": "e⁻ + SiFBrI2 → SiFI2⁻ + Br (X = I)", "ωB97M-V": 0.55, "PBE0-D3(BJ)": 0.73, "r²SCAN-D4": 0.79, "B2GP-PLYP-D3(BJ)": 0.72, "CCSD(T)": 0.67}], "agreement": {"margin": 0.05, "all methods": {"on_each_member's_sign": {"agree": 3, "disagree": 0}, "on_each_pair's_order": {"agree": 3, "disagree": 0}}, "PBE0-D3(BJ) against ωB97M-V": {"on_each_member's_sign": {"agree": 3, "disagree": 0}, "on_each_pair's_order": {"agree": 3, "disagree": 0}, "mean_difference": 0.153, "mean_absolute_difference_as_percent_of_the_mean_size": 10.9, "mean_absolute_difference_in_changes_between_members_as_percent_of_their_mean_size": 3.5}, "r²SCAN-D4 against ωB97M-V": {"on_each_member's_sign": {"agree": 3, "disagree": 0}, "on_each_pair's_order": {"agree": 3, "disagree": 0}, "mean_difference": 0.233, "mean_absolute_difference_as_percent_of_the_mean_size": 16.5, "mean_absolute_difference_in_changes_between_members_as_percent_of_their_mean_size": 4.0}, "B2GP-PLYP-D3(BJ) against ωB97M-V": {"on_each_member's_sign": {"agree": 3, "disagree": 0}, "on_each_pair's_order": {"agree": 3, "disagree": 0}, "mean_difference": 0.163, "mean_absolute_difference_as_percent_of_the_mean_size": 11.6, "mean_absolute_difference_in_changes_between_members_as_percent_of_their_mean_size": 1.0}, "CCSD(T) against ωB97M-V": {"on_each_member's_sign": {"agree": 3, "disagree": 0}, "on_each_pair's_order": {"agree": 3, "disagree": 0}, "mean_difference": 0.113, "mean_absolute_difference_as_percent_of_the_mean_size": 8.0, "mean_absolute_difference_in_changes_between_members_as_percent_of_their_mean_size": 2.0}}}]}